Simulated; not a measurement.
{"formula": "CaRh2As2", "space_group": "I4/mmm", "property": "optical response and colour of a metal", "method": {"name": "r²SCAN", "program": "dft", "known_error": "In our tests on 21 metals, its reflectance near 633 nm missed the measured one by 4 percentage points in the median, but by 19 to 28 in copper, TiN and AuAl₂, and in an earlier test by 38 in VN."}, "notes": ["The spectrum is that of independent particles, without local fields or spin–orbit coupling. The free electrons' damping isn't calculated, but taken as 0.1 eV. The transitions between bands are smeared by 0.1 eV, and their lifetimes, which would smooth peaks and dips, are left out.", "A reflectance is a flat surface's at normal incidence, and the colour is that of its mirror reflection in daylight. They and ε are means over polarisations. The film is free-standing and has that mean ε, and the sunlight is AM1.5G. The sphere is far smaller than the wavelength, and a value for a range is a mean over photon energy.", "These are the figures of the magnetic order that is given, and can change much with that order. The plasma energy and colour can be far off if the moments are false.", "The lowest plasmon is taken as the first energy at which ε₁ rises through zero with an ε₂ under 2, or under 5 if that zero is sharp. The strongest peak of energy loss can lie far higher. Over 8 eV ε₁ often grazes zero, so the plasmon can be many eV wide, and another zero could have counted. Its energy hasn't been tested against measurement."], "caution": "The crystal's structure or ground state is in some doubt; see the notes after the results.", "structure": {"cell": {"a": 4.156, "c": 10.433}, "sites": [["Ca", "2a", 0, 0, 0], ["Rh", "4d", 0, 0.5, 0.25], ["As", "4e", 0, 0, 0.3754]], "relaxed_in": "r²SCAN", "starting_structure": "a calculated one from the Open Quantum Materials Database"}, "values": {"unscreened_plasma_energy_of_free_electrons_eV": 3.09, "least_unscreened_plasma_energy_over_polarisations_eV": 2.68, "polarisation_of_plasmon_and_onset": "along c", "lowest_plasmon_eV": 15.58, "interband_onset_eV": null, "reflectance_percent": {"450 nm": 45, "550 nm": 52, "633 nm": 53, "650 nm": 54}, "permittivity_at_633_nm": {"ε1": 1.5, "ε2": 17}, "interband_ε2": {"0.5 eV": 71, "0.75 eV": 42, "1 eV": 28, "1.25 eV": 17, "1.5 eV": 14, "2 eV": 16, "3 eV": 10, "5 eV": 6.0}, "colour_CIELAB": {"L*": 77, "a*": -1, "b*": 6, "C*": 6}, "sunlight_absorbed_by_an_opaque_piece_percent": 46, "daylight_through_a_10_nm_film_percent": 31, "width_of_hyperbolic_range_eV": 0.0, "absorption_of_a_small_sphere_in_water_um2_per_um3": {"400 to 700 nm": 20, "700 to 1350 nm": 5.9}, "mean_interband_ε2_from_800_to_2500_nm": 31}, "ground_state": {"method": "r²SCAN", "program": "dft", "energy_above_hull_meV_per_atom": 38, "magnetic_order": "antiferromagnetic", "kind_of_order_is_decided_in_this_method": false}, "notes_on_the_results": {"notes": ["The free electrons' plasma energy is 3.09 eV (2.7 across c and 3.8 along c). The plasmon is given for light polarised along c, where the crystal conducts best. That polarisation's ε₁ first rises through zero at 2.94 eV, but with an ε₂ of 4.6 that is too damped to count as a plasmon. With such a loss a zero counts only if its width is under a fifth of its energy, and this one's width is 0.82 eV. The lowest zero that is sharp, or has little loss, is the plasmon at 15.58 eV.", "For light polarised along c, the ε₂ of the transitions between bands is already over 1 at 0.3 eV, the lowest energy that is looked at, so no onset is given. A clear window, in which it stays under 1 just above the plasmon, is looked for only where the plasmon lies under 5 eV.", "At 633 nm, by axis, ε is 5.9 + 19i across c and −7.3 + 12i along c. Depending on the polarisation, it reflects 49% across c and 61% along c, a contrast of 12 points.", "The absorption of a small sphere of it in water has no strong, clear peak between 0.5 and 5 eV, but rises to 66 μm² per μm³ by 5 eV. The sphere's plasmon needs ε₁ near −3.5 and a small ε₂.", "From 1.01 eV to 2.87 eV, ε₁ is negative for one polarisation and positive for another, and that is the widest of several such stretches. But to count as hyperbolic it has to be larger in size than ε₂ in both, and no such range is 0.05 eV wide. Within that stretch it comes nearest at 1.69 eV, where ε is 13 + 15i across c and −12 + 15i along c.", "The remaining notes are on the crystal's structure and ground state.", "The magnetic order is undecided, since the lowest states are too close to rank with confidence. DFT often gives a metal weak moments that the real one lacks, so this one's may not be real."]}, "run_times": {"this_property": ["r²SCAN single point with independent-particle optics (10 atoms, 486 k-points, 160 bands, k·p interpolation between the k-points, spin-polarised): 7.2 min on 4 vCPUs (Intel Xeon)."]}}